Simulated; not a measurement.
{"formula": "NaAlP2O7", "space_group": "P2_1/c", "property": "effective masses", "method": {"name": "r²SCAN without spin–orbit coupling or phonons, as the bare bands' conductivity masses, averaged over each edge's carriers at 300 K", "program": "The DFT code and BoltzTraP2 26.3.1", "known_error": "We have no test on bands as narrow as its holes', whose masses depend strongly on the functional, and whose real carriers often hop as small polarons, while in our tests the electrons' masses of 12 semiconductors were 8% off HSE06's."}, "notes": ["A carrier's mass is the harmonic mean over directions.", "The distance to the next band is the least at one k-point, among the states within 0.1 eV of the edge.", "The remaining notes are on the crystal's structure and ground state.", "The gap in r²SCAN is typically 20 to 30% too narrow, by our tests."], "structure": {"cell": {"a": 7.209, "b": 7.679, "c": 9.326, "beta": 111.75}, "sites": [["Na", "4e", 0.2091, 0.0248, 0.2033], ["Al", "4e", 0.2395, 0.0098, 0.7529], ["P", "4e", 0.1708, 0.7925, 0.4546], ["P", "4e", 0.4267, 0.2454, 0.0479], ["O", "4e", 0.0242, 0.5837, 0.8444], ["O", "4e", 0.1426, 0.6037, 0.3993], ["O", "4e", 0.1876, 0.6947, 0.1209], ["O", "4e", 0.3067, 0.2095, 0.8794], ["O", "4e", 0.3134, 0.136, 0.6136], ["O", "4e", 0.3779, 0.6453, 0.9411], ["O", "4e", 0.5002, 0.5814, 0.3559]], "relaxed_in": "r²SCAN", "starting_structure": "a measured one from the Crystallography Open Database"}, "values": {"electron_mass_mₑ": 0.51, "electron_masses_by_direction_mₑ": {"at 5° from a": 0.49, "across that direction": 0.52}, "electron_density_of_states_mass_mₑ": 0.5, "effective_density_of_conduction_states_at_300_K_per_cm3": 9e+18, "conduction_bottom_at": "Γ", "distance_to_the_next_conduction_band_eV": 1.62, "hole_mass_mₑ": 3.9, "hole_masses_by_direction_mₑ": {"at 5° from c": 1.9, "along b": 5.6, "at 5° from the normal to the bc plane": 13}, "hole_density_of_states_mass_mₑ": 5.1, "effective_density_of_valence_states_at_300_K_per_cm3": 2.9e+20, "valence_top_at": "Γ", "distance_to_the_next_valence_band_eV": 0.05}, "ground_state": {"method": "r²SCAN", "program": "dft", "energy_above_hull_meV_per_atom": 0, "magnetic_order": "none"}, "run_times": {"this_property": ["r²SCAN single point with band energies, 5 runs (44 atoms, 24 k-points): from 31 s (bands at 39 k-points) to 53 s (bands at 320 k-points) on 16 vCPUs, summing to 3.6 min.", "BoltzTraP2, band interpolation and Boltzmann transport (44 atoms, 7 bands, 521 irreducible k-points): 5 s on 4 vCPUs (AMD EPYC).", "Together these used 59 vCPU-minutes."]}}